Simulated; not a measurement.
{"formula": "FrGa3", "space_group": "I-4m2", "property": "electric field gradients and quadrupole couplings", "method": {"name": "r²SCAN", "program": "dft", "known_error": "In our tests on 74 crystals, 83 quadrupole couplings of various elements lay typically 10% from the measured ones, and within 25% four times in five, though small ones can be far off."}, "notes": ["The gradients are for atoms at rest. Vzz is the tensor's principal value of largest size. A coupling is the size of eQVzz/h, for the isotope's tabulated quadrupole moment Q (Stone, IAEA, INDC(NDS)-0833, 2021). A site's number counts its element's sites in the structure's order.", "We haven't compared a gradient at Fr1 and Fr2 with measurement, so the known error doesn't cover it.", "The values leave out spin–orbit coupling.", "The remaining notes are on the crystal's structure and ground state.", "Nearly all the compounds of Fr from which the hull is built are copies of like elements' compounds, so a missing competing phase is likelier than usual."], "caution": "The crystal's structure or ground state is in some doubt; see the notes after the results.", "structure": {"cell": {"a": 6.473, "c": 15.465}, "sites": [["Fr", "2a", 0, 0, 0], ["Fr", "4f", 0, 0.5, 0.1278], ["Ga", "2b", 0, 0, 0.5], ["Ga", "8i", 0.2101, 0, 0.2263], ["Ga", "8i", 0.3086, 0, 0.388]], "relaxed_in": "r²SCAN", "starting_structure": "a guess, made by putting other elements into another crystal's structure, with its cell estimated from like compounds, by learned potentials and a fit to DFT's volumes"}, "values": {"sites": {"Fr1": {"Vzz_1e21_V_per_m2": -13.9, "asymmetry": 0.0}, "Fr2": {"Vzz_1e21_V_per_m2": -16.0, "asymmetry": 0.2}, "Ga1": {"Vzz_1e21_V_per_m2": -1.25, "asymmetry": 0.0, "Vzz_axis": "along c", "isotope": "69Ga", "quadrupole_coupling_size_MHz": 5.16, "highest_NQR_line_MHz": 2.58}, "Ga2": {"Vzz_1e21_V_per_m2": -4.48, "asymmetry": 0.63, "Vzz_axis": "at 16° to its shortest bond (to Ga)", "isotope": "69Ga", "quadrupole_coupling_size_MHz": 18.5, "highest_NQR_line_MHz": 9.86}, "Ga3": {"Vzz_1e21_V_per_m2": 9.6, "asymmetry": 0.28, "Vzz_axis": "at right angles to c", "isotope": "69Ga", "quadrupole_coupling_size_MHz": 39.7, "highest_NQR_line_MHz": 20.1}}}, "ground_state": {"method": "r²SCAN", "program": "dft", "energy_above_hull_meV_per_atom": 0, "magnetic_order": "none"}, "notes_on_the_results": {"notes": ["By Löwdin's projections, Ga1's p orbital along the axis of Vzz holds 0.76 electrons, and the two across it 0.78 each on average; Ga2's p orbital along the axis of Vzz holds 0.77 electrons, and the two across it 0.66 each on average; Ga3's p orbital along the axis of Vzz holds 0.61 electrons, and the two across it 0.78 each on average. These counts move charge from anions to cations, so they compare only between sites with like neighbours, and to about 0.03 electron. In our tests an imbalance of under 0.2 electron followed the gradient poorly.", "The remaining notes are on the crystal's structure and ground state.", "In r²SCAN, a gap as narrow as this crystal's is often half the real one, or less."]}, "run_times": {"this_property": ["r²SCAN single point with electric field gradients (12 atoms, 147 k-points): 32 s on 4 vCPUs (Intel Xeon).", "r²SCAN single point (12 atoms, 147 k-points): 38 s on 4 vCPUs (Intel Xeon).", "Together these used 4.7 vCPU-minutes."]}}